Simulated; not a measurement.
{"material": "amorphous Zn₇₅Si₂₅ oxide", "nominal_atomic_percent": {"O": 55.56, "Si": 11.11, "Zn": 33.33}, "how_its_cells_were_made": "The learned potential PET-MAD-S 1.6 cooled 6 melts of about 99 atoms (starting temperature 3300 to 3900 K) at 72 to 260 K/ps, with its pressure corrected to DFT's, to 45% of their starting temperature, and then to 300 K in a few ps. VASP, in r²SCAN+rVV10 without spin, then relaxed each glass's atoms and volume at 0 K. Springs kept the hot anions from pairing. So fast a quench leaves more disorder than a real glass has, and the composition may really crystallise or unmix.", "cell": "Number 5 of 6. One cell's values scatter about the glass's.", "atoms_in_the_cell": {"O": 55, "Si": 11, "Zn": 33}, "structure": {"method": "A learned potential's quench, last relaxed in r²SCAN+rVV10 by our DFT code.", "cubic_cell_side_angstrom": 10.674, "positions_angstrom": {"O": [[0.13, 1.5, 1.4], [7.74, 10.56, 3.88], [2.53, 2.92, 2.25], [9.59, 1.09, 9.39], [3.48, 5.46, 1.98], [10.45, 10.39, 5.83], [3.21, 1.37, 7.01], [1.87, 4.54, 6.89], [7.5, 0.7, 1.21], [2.17, 7.63, 7.93], [0.76, 1.92, 7.65], [9.93, 7.77, 5.75], [5.18, 4.19, 10.52], [4.78, 1.89, 1.05], [1.2, 2.94, 4.85], [7.08, 6.23, 6.44], [0.25, 10.22, 3.16], [6.8, 3.98, 2.84], [8.91, 2.14, 7.12], [8.2, 3.39, 0.6], [3.73, 7.97, 2.73], [10.04, 4.66, 5.93], [6.2, 0.73, 5.94], [2.6, 8.81, 5.43], [7.42, 4.81, 8.64], [2.76, 2.8, 9.19], [10.6, 4.52, 2.01], [1.97, 0.18, 9.12], [4.05, 6.83, 6.29], [8.02, 9.55, 6.34], [5.36, 6.13, 3.83], [10.48, 9.71, 0.54], [9.41, 6.54, 10.51], [5.58, 10.02, 2.38], [5.76, 1.48, 8.67], [6.87, 7.6, 9.59], [4.01, 3.69, 4.88], [0.46, 7.32, 1.98], [3.13, 0.45, 4.07], [5.85, 8.99, 4.92], [1.46, 5.49, 4.47], [5.13, 4.52, 7.56], [5.05, 9.69, 10.24], [5.79, 6.71, 1.41], [2.3, 8.21, 10.48], [1.78, 5.73, 9.88], [7.82, 8.81, 1.81], [10.21, 3.69, 9.03], [8.73, 5.92, 3.63], [9.78, 8.96, 8.14], [2.23, 10.39, 1.45], [9.35, 2.43, 3.76], [7.03, 3.65, 6.07], [4.3, 9.16, 7.42], [4.22, 6.79, 9.34]], "Si": [[7.17, 10.23, 2.32], [3.19, 8.12, 6.74], [0.93, 4.39, 5.57], [6.93, 10.12, 5.29], [2.21, 1.55, 8.28], [4.52, 6.58, 2.49], [2.63, 7.06, 9.41], [9.62, 9.14, 6.49], [6.7, 4.83, 7.21], [0.61, 10.65, 1.62], [9.98, 2.23, 8.32]], "Zn": [[2.11, 8.2, 1.75], [3.67, 4.96, 6.38], [7.06, 1.89, 7.32], [9.53, 8.11, 1.26], [3.16, 9.97, 10.37], [7.11, 6.01, 2.74], [4.79, 0.32, 7.29], [10.66, 6.07, 3.36], [1.39, 4.26, 8.73], [9.66, 0.62, 4.23], [5.84, 0.75, 10.57], [8.78, 3.89, 2.49], [5.34, 8.36, 8.76], [9.07, 1.66, 0.51], [5.82, 3.86, 4.41], [0.62, 2.84, 2.78], [6.13, 8.49, 0.7], [8.92, 3.17, 5.44], [2.94, 2.03, 5.18], [8.87, 6.25, 5.56], [8.71, 7.68, 9.12], [6.32, 3.15, 1.14], [0.45, 5.79, 0.64], [8.81, 4.7, 9.99], [5.73, 7.17, 5.45], [4.73, 3.16, 8.93], [2.81, 4.43, 3.48], [0.1, 10.15, 9.33], [3.49, 1.17, 2.29], [5.87, 5.86, 9.94], [3.61, 3.68, 0.86], [4.25, 9.52, 3.86], [1.44, 10.07, 4.73]]}}, "density": {"method": "The volume that VASP's r²SCAN+rVV10 gave after the learned potential's quench.", "known_error": "It was 4% from the measured density (root mean square) in 45 oxide glasses and dense films.", "g_per_cm3": 4.57}, "thermal_conductivity": {"method": "Calculated by the harmonic theory of Allen and Feldman, in r²SCAN+rVV10 without spin, by our plane-wave PAW DFT code. That relaxed the cell's atoms again at its volume, to 0.003 eV/Å, and found its force constants by perturbation theory, at 500 eV and Γ. They were interpolated to 4×4×4 wavevectors, with the long-ranged forces of the Born charges. A mode's diffusivity sums its couplings to the others by the heat flux, and we gave that sum's delta function a Gaussian's standard deviation of 1.1 meV, which is four spacings of the lower half of the modes. The modes have Bose–Einstein statistics, and the structure is frozen at every temperature. Anharmonicity, the long free paths of sound waves, any electrons' heat and a film's interfaces are left out.", "known_error": "It usually reads low, and it failed its check on films. For about 55 bulk oxide glasses at room temperature, it gave a median 0.8 of the measured value, and 0.65 to 1.1 for eight in ten. About a quarter of those were measured as diffusivities, which we multiplied by our own heat capacities. For 19 oxide and nitride films the median was 0.8 too, but that range was 0.5 to 1.6, and it predicted the changes between one laboratory's films no better than assuming none. In–Zn and In–Ga–Zn oxides read 0.45 to 0.75, and no oxide of Hf or Zr could be checked. Other temperatures are nearly unchecked, and the cold values can be much lower still, as Si₃N₄'s was at 100 K.", "at_300_k_w_per_m_k": 0.651, "along_x_y_and_z_at_300_k_w_per_m_k": [0.698, 0.608, 0.647], "by_temperature_w_per_m_k": {"100 K": 0.412, "150 K": 0.514, "200 K": 0.578, "250 K": 0.62, "300 K": 0.651, "400 K": 0.69, "500 K": 0.713, "600 K": 0.727}}, "dielectric_response": {"method": "Perturbation theory in r²SCAN+rVV10 by our DFT code, on a shifted 2×2×2 mesh, with the ions' part from the harmonic modes at Γ. One soft mode can dominate that part in a cell.", "known_error": "These weren't themselves checked against measurements. In 356 oxide cells both constants were a median 2% above those of a method in VASP, whose static constant erred by about 25% against measured oxides. That one was 1.6 to 1.8 times too high for five of nine films with much La or Zr, and only 0.4 to 0.6 of the four highest measured constants, those of Nb₂O₅, SrTa₂O₆, LaLuO₃ and a bismuth borate.", "electronic_dielectric_constant": 3.32, "static_dielectric_constant": 9.64, "mean_born_charges_e": {"O": -1.87, "Si": 3.15, "Zn": 2.06}}, "notes_on_the_results": {"remarks": ["1 of the 6 melts showed Bragg peaks at first, and ended amorphous only when cooled again, faster."]}, "run_times": ["r²SCAN+rVV10 relaxation, perturbation theory with a field and Allen–Feldman sums in our DFT code (99 atoms): 480 s on 16 vCPUs (AMD EPYC)."]}